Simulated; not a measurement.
{"formula": "Ag6PbCl8", "space_group": "R-3", "property": "orbital make-up of the electronic states", "method": {"name": "r²SCAN, with Löwdin's projections of the states", "program": "our DFT code", "known_error": "In our tests on 61 crystals, our DFT code and VASP agreed within 0.05 eV on a centre and 1 point on a share nine times in ten, but another choice of orbitals often changes a share by 10 to 60% of itself, and typically moves a centre by 0.1 eV, or by 0.3 for an early metal's d and 0.7 for a metal's p."}, "notes": ["Our DFT code projects the states on free atoms' orbitals, made orthogonal by Löwdin's method, and our own script averages over energy, so counts and shares are approximate.", "A shell's centre is the mean energy of the middle 80% of its filled states, over all its element's atoms, and its marks are the means around their 10% and 90% points. Its count includes its share of the bonds, so a formally empty shell has one too.", "Energies are from the valence-band top, and states are counted down to −12 eV, or −17 for Pb 6s, Pb 6p and Cl 3p. A shell may have gaps between its marks, so its centre is a mean and needn't be a level. Weight in a distant band can pull a mark far out, and the centre too.", "The shares of the highest filled and the lowest empty state are means over any states that are degenerate with them. Those within 0.3 eV can differ, since a flatter band nearby can outweigh that state.", "These states are calculated without spin–orbit coupling, which would split Pb 6p.", "The remaining notes are on the crystal's structure and ground state.", "r²SCAN puts Cu's and Ag's filled d levels too high, so such a compound's gap is typically 1 to 2 eV too narrow, and can close."], "caution": "Some of these results are doubtful; see the notes after them.", "values": {"filled_shells": {"Ag 4d": {"electrons_per_atom": 9.9, "centre_eV": -2.02, "lower_mark_eV": -3.7, "upper_mark_eV": -0.7}, "Pb 6s": {"electrons_per_atom": 2.0, "centre_eV": -7.06, "lower_mark_eV": -7.6, "upper_mark_eV": -2.3}, "Pb 6p": {"electrons_per_atom": 1.2, "centre_eV": null, "lower_mark_eV": null, "upper_mark_eV": -1.1}, "Cl 3p": {"electrons_per_atom": 5.6, "centre_eV": -2.8, "lower_mark_eV": -4.3, "upper_mark_eV": -0.6}}, "shares_within_0.3_eV_of_the_valence_band_top_percent": {"Ag 4d": 50, "Cl 3p": 49, "the rest": 1}, "shares_within_0.3_eV_of_the_conduction_band_bottom_percent": {"Cl 3p": 12, "Pb 6p": 9, "Ag 4d": 2, "Pb 6s": 1, "the rest": 75}, "shares_of_the_highest_filled_state_percent": {"Cl 3p": 50, "Ag 4d": 49, "the rest": 1}, "shares_of_the_lowest_empty_state_percent": {"Cl 3p": 11, "Ag 4d": 3, "Pb 6s": 2, "the rest": 84}}, "structure": {"cell": {"a": 10.928, "c": 10.437}, "sites": [["Ag", "18f", 0.0153, 0.237, 0.346], ["Pb", "3a", 0, 0, 0], ["Cl", "6c", 0, 0, 0.3026], ["Cl", "18f", 0.044, 0.5892, 0.7736]], "relaxed_in": "r²SCAN", "starting_structure": "a calculated one from the Alexandria database"}, "ground_state": {"method": "r²SCAN", "program": "our DFT code", "energy_above_hull_meV_per_atom": 31, "magnetic_order": "none"}, "notes_on_the_results": {"notes": ["Part of Pb 6p lies far down, among the s bands, which pull its lower mark down to −15.0 eV, and can pull its centre too, which comes out at −4.80 eV, so neither is given as a value.", "The rest of the states lies in shells that aren't named, such as most elements' outer s, or in no orbital, as between the atoms. At the conduction-band bottom it is so large that the named shells are a poor description. Most metals' empty p shells aren't projected on, so their neighbours' counts and shares take in part of that weight."]}, "run_times": {"this_property": ["Our DFT code, r²SCAN single point with density of states (15 atoms, 4×4×4 k-mesh, 8×8×8 k-mesh for the density of states): 34 s on 16 vCPUs (Intel Xeon)."]}}